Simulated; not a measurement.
{"formula": "NaCl", "space_group": "Fm-3m", "property": "the electronic and static permittivities, Born charges and optical vibrations at Γ", "method": {"name": "the dielectric response, starting from the crystal as relaxed in BLYP", "program": "our DFT code", "run_in": "BLYP", "as_run": ["Our DFT code calculated the response to a field and the vibrations at Γ by perturbation theory in BLYP, for the relaxed crystal."], "by_quantity": ["birefringence: BLYP, of the electrons alone, at long wavelengths; in size", "refractive index: BLYP, of the electrons alone, at long wavelengths"], "in_general": "Perturbation theory gives the electronic permittivity and, except in most magnets, the Born charges. Where it can't take the ground state's functional, another stands in. Harmonic vibrations give the ions' part. Against measurements, r²SCAN's electronic permittivity was typically 5% off (HSE06's 2%), at worst 31% high or 66% low, and the top frequency 3%. Across 120 crystals, r²SCAN's static permittivity was typically 4% off below 20, and 21% above. Our DFT code gives the electrons' response and force constants. A repeat uses VASP. Our own scripts take slopes where runs give only forces or Berry phases, impose symmetry and sum rules, find the modes, and apply Gonze and Lee's formulas."}, "notes": ["Our DFT code calculated the response to a field and the vibrations at Γ by perturbation theory in BLYP, for the relaxed crystal."], "values": {"electronic_permittivity": 2.43, "static_permittivity": 7.3, "refractive_index": 1.558, "birefringence": 0, "lowest_optical_vibration_at_Γ_in_cm⁻¹": 138, "highest_vibration_at_Γ_without_the_longitudinal_shift_in_cm⁻¹": 138, "highest_vibration_at_Γ_with_the_longitudinal_shift_in_cm⁻¹": 238}, "structure": {"cell": {"a": 5.761}, "sites": [["Na", "4a", 0, 0, 0], ["Cl", "4b", 0.5, 0.5, 0.5]], "relaxed_in": "BLYP", "starting_structure": "a measured one from the Crystallography Open Database"}, "notes_on_the_results": {"notes": ["Electronic permittivity ε∞, with the ions held: 2.43. Well below the gap and above the vibrations, the mean gives a refractive index of 1.558.", "Born charges in e, as means over directions: Na +1.11, Cl −1.11.", "Static permittivity, with the ions free and the cell held: 7.25. The ions' part comes from the vibration at 138 cm⁻¹, whose kinetic energy is 61% Na and 39% Cl.", "Optical vibrations at Γ, without the longitudinal shift, in cm⁻¹: 138* (×3). Those marked * are infrared-active. With the field that a long polar wave brings, the highest frequency in any direction is 238 cm⁻¹."]}, "run_times": {"this_calculation": ["Our DFT code, BLYP DFPT Γ-point phonons, permittivity and Born charges with their ground state (2 atoms, 6×6×6 k-mesh, 6×6×6 k-mesh for the field's response in a reduced basis): 6 s on 4 vCPUs (Intel Xeon)."]}}